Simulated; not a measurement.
{"formula": "In6Sn2Bi", "space_group": "C2/c", "property": "Bader charges", "method": {"name": "r²SCAN, with Bader's analysis of the density", "program": "our DFT code", "known_error": "In our tests on over 100 crystals, our DFT code's and VASP's mean charges of an element differed by 0.01 e in the median, and by about 0.3 e at most, in perchlorates, where our DFT code's match a calculation with all the electrons."}, "notes": ["A Bader charge is not an oxidation state: in a salt it's usually smaller, and in an alloy it also counts how the atoms share the space.", "Our own script averages the atoms' charges, and gives any maximum of the density on a bond between two like atoms of a non-metal or metalloid to those atoms.", "Electrons between the atoms, as in an electride, count as an atom's unless the density has a maximum there.", "The values leave out spin–orbit coupling.", "The remaining notes are on the crystal's structure and ground state.", "r²SCAN puts grey tin, the reference for Sn, about 0.1 eV per atom too far below white tin, the metal (against the real difference in Mehl et al., arXiv:2010.07168). So a metal's formation energy can be about 0.1 eV too high for each Sn atom, as our fit to measured intermetallics also finds, with a wide scatter. That changes its energy above the hull only where elemental Sn is a competing phase."], "caution": "The crystal's structure or ground state is in some doubt; see the notes after the results.", "structure": {"cell": {"a": 13.873, "b": 12.024, "c": 6.881, "beta": 118.12}, "sites": [["In", "8f", 0.0416, 0.158, 0.5023], ["In", "8f", 0.1986, 0.309, 0.1665], ["In", "8f", 0.1548, 0.3899, 0.5274], ["Sn", "8f", 0.1624, 0.0626, 1.0025], ["Bi", "4e", 0, 0.5869, 0.25]], "relaxed_in": "r²SCAN", "starting_structure": "a calculated one from the Alexandria database"}, "values": {"mean_charges_e": {"In": 0.12, "Sn": -0.22, "Bi": -0.3}, "mean_basin_volumes_Å3": {"In": 26.6, "Sn": 29.8, "Bi": 33.8}}, "ground_state": {"method": "r²SCAN", "program": "our DFT code", "energy_above_hull_meV_per_atom": 77, "magnetic_order": "none"}, "notes_on_the_results": {"notes": ["The remaining notes are on the crystal's structure and ground state.", "The crystal's relaxation moved far from the starting structure."]}, "run_times": {"this_property": ["Our DFT code, r²SCAN single point with Bader charges (18 atoms, 160 k-points): 36 s on 16 vCPUs (Intel Xeon)."]}}